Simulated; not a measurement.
{"formula": "CsOH·3H2O", "space_group": "P2_1/c", "property": "point defect", "of": {"defect": "Sr on Cs's site"}, "method": {"name": "r²SCAN+rVV10 supercell at one k-point, searched from several starting structures in PBEsol, corrected for its size, and set against HSE06's band edges", "program": "VASP 6.6.1, with our DFT code for the band edges and the permittivity, and pydefect 0.10.1 for the correction"}, "notes": ["Charges from +1 to −1 were calculated, in a supercell of 96 atoms whose images lie 10.4 Å apart. There, at one mean-value k-point, away from Γ, VASP relaxed eleven defect structures with PBEsol, and then, with r²SCAN+rVV10, the best at each charge that the defect held. A relaxation stops, often at its first step in the second functional, once it is predicted to gain under 4 meV more in the first or 8 meV in the second, and that gain is counted. One that runs out of steps may have up to 50 meV left. The size correction (after Kumagai and Oba) uses a static permittivity of 6.7 to 7.7 by axis.", "The remaining notes are on the crystal's structure and ground state.", "The gap in r²SCAN+rVV10 is typically 20 to 30% too narrow, by our tests."], "caution": "Some of these results are doubtful; see the notes after them.", "values": {"host_band_gap_eV": 6.51, "stable_charges": [1, 0], "transition_levels": [{"charges": "+1/0", "above_valence_band_eV": 6.12, "below_conduction_band_eV": 0.39}], "formation_energy_with_fermi_level_at_valence_band_top_eV": {"+1": -2.05, "0": 4.08}, "formation_energy_with_fermi_level_in_mid_gap_eV": 1.21, "growth_for_these_energies": {"favours_the_defect": "most", "chemical_potentials_from_elements_at_0_K_eV": {"Sr": -5.04, "Cs": -2.32}, "in_equilibrium_with": ["H₂ gas at 1000 K and 1 bar", "solid Sr(OH)₂·H₂O from the Materials Project", "solid Sr(OH)₂·8H₂O from the Materials Project"]}, "unpaired_electrons": {"+1": 0, "0": 1}, "capture_of_a_carrier": {"charge_before": 0, "captures": "hole", "zero_phonon_line_eV": 6.12, "relaxation_energy_eV": 1.34, "mean_phonon_energy_meV": 69, "huang_rhys_factor": null, "classical_barrier_to_nonradiative_capture_eV": 4.25, "emission_peak_if_radiative_eV": 4.78, "emission_width_at_300_K_eV": 0.77}}, "structure": {"cell": {"a": 8.597, "b": 5.923, "c": 12.125, "beta": 127.78}, "sites": [["Cs", "4e", 0.1822, 0.1578, 0.2428], ["O", "4e", 0.002, 0.7067, 0.0973], ["O", "4e", 0.2696, 0.6281, 0.4361], ["O", "4e", 0.3042, 0.5345, 0.111], ["O", "4e", 0.4957, 0.1831, 0.1369], ["H", "4e", 0.1129, 0.1207, 0.4807], ["H", "4e", 0.1152, 0.6448, 0.1048], ["H", "4e", 0.3013, 0.6491, 0.0518], ["H", "4e", 0.3419, 0.5129, 0.5102], ["H", "4e", 0.3532, 0.6577, 0.4073], ["H", "4e", 0.4294, 0.6295, 0.263], ["H", "4e", 0.4235, 0.1724, 0.6268]], "relaxed_in": "r²SCAN+rVV10", "starting_structure": "a measured one from the Crystallography Open Database"}, "ground_state": {"method": "r²SCAN+rVV10", "program": "our DFT code", "energy_above_hull_meV_per_atom": 0, "magnetic_order": "none"}, "notes_on_the_results": {"notes": ["Aligned by the mean electrostatic potential, HSE06's valence-band top lies 0.78 eV below r²SCAN+rVV10's, and its conduction-band bottom 0.38 eV above r²SCAN+rVV10's, whose gap is 5.35 eV with the supercell's settings. Unless it is said below, a deep level stays put while those edges move, so its depth changes by that edge's shift.", "No negative state was found to be stable in the gap (though the crossing (0/−1) lies only 0.05 eV inside the conduction band).", "At a charge of +1, it has 7 O at 2.49 to 3.88 Å and 8 H at 2.84 to 3.20 Å, where Cs had 11 O at 3.05 to 3.71 Å and 18 H at 3.14 to 3.71 Å (of which 4 O are now 3.80 to 4.43 Å away and 10 H are now 3.66 to 4.32 Å away), and lies 0.8 Å off the site, and 2 O atoms have moved 0.6 to 0.8 Å towards the defect's site. At a charge of 0, with one unpaired electron and 37% of the atoms' spin on one Sr, it has 5 O at 2.47 to 3.43 Å and 8 H at 2.77 to 3.71 Å, where Cs had 11 O at 3.05 to 3.71 Å and 18 H at 3.14 to 3.71 Å (of which 6 O are now 4.10 to 4.43 Å away and 10 H are now 3.85 to 4.42 Å away), and lies 1.0 Å off the site.", "At a charge of 0 the defect can capture a hole from the valence-band top, which frees 6.12 eV. The atoms then move, by 12.1 amu^½ Å in mass-weighted distance, and give 1.34 eV to phonons, so the emission peaks at 4.78 eV. Of that relaxation, 0.53 eV is the correction for the cell's size, mostly for the ions' polarisation beyond it. The motion and its forces are only those within the cell. By the forces that set off that motion, the phonons' mean energy is 69 meV, and so the Huang–Rhys factor is 19. That makes the band 0.72 eV wide at half its height in the cold, and 0.77 eV at 300 K. The two states' parabolas cross 4.3 eV up, which is the classical barrier to capture without light. Any error in HSE06's gap passes into these energies. Stiff modes rule the phonons' mean energy, and far softer ones the atoms' motion, so that Huang–Rhys factor can't be trusted. The hole is taken from its band's edge, though by this method it first traps itself in this crystal, by 1.72 eV, which would lower the zero-phonon line by as much. In our tests in GaN, this method's emission peaks were 0.15 to 0.9 eV too low.", "At a charge of −1 the extra electrons spread widely from each of the search's usual starting structures that settled in PBEsol, whose conduction band lies too low. So four distorted starting structures were relaxed again at a k-point where that band lies 0.77 eV higher. The lowest structure that kept those electrons localised was relaxed in r²SCAN+rVV10 at the usual k-point, and kept them there too.", "These numbers aren't settled, and are only for information. With the Fermi level at the valence-band top, the formation energy came out at 10.63 eV at a charge of −1.", "H₂ and O₂ are taken as no richer than at 1000 K and 1 bar, and all else is at 0 K. With the Fermi level less than 2.05 eV above the valence-band top its energy is below zero, so it would form until it had pushed the Fermi level back.", "Only the nearest neighbours are listed, so longer bonds may be left out. HSE06 often makes so wide a gap too narrow, by a few tenths of an eV or, in the widest, by over 2 eV, so levels may lie further from one edge or both than is given, and one just inside the true gap may be missed. The edges' error also passes into the formation energies of charged states, and of those with a shallow or localised carrier.", "The remaining notes are on the crystal's structure and ground state.", "Its volume ends 6% smaller than in the measured structure from which it began. The calculation leaves out thermal and zero-point expansion."], "on_the_method": {"known_error": "Twenty donors' levels were 0.15 eV from measured ones on average, but the seven deeper than 0.1 eV were 0.4 off and the worst 1.4; formation energies were 0.5 eV off for Schottky and Frenkel pairs, nearly all in halides, and a like calculation of neutral oxygen vacancies was 0.8 eV off."}}, "run_times": {"this_property": ["Our DFT code, r²SCAN single point, 2 runs (48 atoms): 7 s (24 k-points) and 13 s (80 k-points) on 16 vCPUs (AMD EPYC).", "Our DFT code, r²SCAN single point with band energies, 2 runs (48 atoms, 24 k-points): 8 s (bands at 21 k-points) and 16 s (bands at 72 k-points) on 16 vCPUs (AMD EPYC).", "Our DFT code, HSE06 single point with band energies (48 atoms, 12 k-points, bands at 2 k-points): 1.9 min on 16 vCPUs (AMD EPYC).", "Our DFT code, r²SCAN single point with band energies (48 atoms, 48 k-points, bands at 4 k-points): 9 s on 16 vCPUs (AMD EPYC).", "Our DFT code, r²SCAN DFPT Γ-point phonons, permittivity and Born charges with their ground state (48 atoms, 24 k-points, further k-points of its own for the field's response): 74 s on 16 vCPUs (AMD EPYC).", "pydefect, finite-size charge corrections, 13 runs: 2 to 3 s each on 4 vCPUs (AMD EPYC), summing to 36 s.", "Its runs, timed or not, include those on the perfect crystal, and any on an element, but not those behind its hull of competing phases."]}}